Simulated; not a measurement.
{"formula": "La4YN4", "space_group": "C2/m", "property": "band gap", "method": {"name": "HSE06, without phonons or spin–orbit coupling", "program": "dft", "known_error": "In our tests HSE06 left no gap in two magnets that are measured to have one of about 1 eV or more."}, "notes": ["The calculation keeps the crystal's symmetry, so it could miss a gap that needs orbitals or charges to order, or atoms to pair.", "The remaining notes are on the crystal's structure and ground state.", "r²SCAN can give a metal moments that are too large, or that the real one lacks, and can choose the wrong order."], "caution": "The crystal's structure or ground state is in some doubt; see the notes after the results.", "structure": {"cell": {"a": 12.26, "b": 3.658, "c": 9.162, "beta": 120.35}, "sites": [["La", "4i", 0.2072, 0, 0.8128], ["La", "4i", 0.397, 0, 0.6211], ["Y", "2a", 0, 0, 0], ["N", "4i", 0.1886, 0, 0.2897], ["N", "4i", 0.4023, 0, 0.0876]], "relaxed_in": "r²SCAN", "starting_structure": "a calculated one from the Alexandria database"}, "values": {"band_gap_eV": 0.0}, "ground_state": {"method": "r²SCAN", "program": "dft", "energy_above_hull_meV_per_atom": 42, "band_gap_eV": 0.0, "magnetic_order": "ferromagnetic", "kind_of_order_is_decided_in_this_method": false}, "notes_on_the_results": {"notes": ["Neither spin has a gap at the Fermi level in HSE06.", "The remaining notes are on the crystal's structure and ground state.", "The magnetic order is undecided, since a rougher run with opposed spins, which are slight within the atomic spheres, ended near or below parallel spins and wasn't followed up."]}, "run_times": {"this_property": ["HSE06 single point with band energies (9 atoms, 108 k-points, bands at 9 k-points, spin-polarised): 55 s on 16 vCPUs (AMD EPYC)."]}}